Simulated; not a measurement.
{"formula": "LaMg11Zn", "space_group": "C2/m", "property": "relaxed structure and formation energy", "method": {"name": "r²SCAN", "program": "dft", "known_error": "On alloys and other crystals with few anions or none in our tests, it missed measured formation enthalpies by 0.05 eV per atom and volumes by 1.5% on average. Its competing phases and elements may have used one too. Put on one zero, their energies agreed within 0.13 meV per atom in nine of ten, but about one magnetic run in fifty ended in another state."}, "notes": ["A learned potential took the relaxation's first steps, and DFT finished it. No distortion of lower symmetry was looked for, except any that an order of spins or orbitals brings, so the crystal may be unstable against one.", "The hull is built from a list of measured and predicted phases of these elements, in the same method. Most of those were relaxed by a learned potential and then loosely by DFT, which in a few left the potential's cell as it was.", "The states at the Fermi level are averaged over about 0.1 eV.", "A label such as Mg1 counts that element's sites, in the structure's order.", "The formation energy is relative to double hcp La, hcp Mg and hcp Zn.", "Our list of phases has no other structure of this formula, so none was compared."], "values": {"formation_energy_eV_per_atom": -0.093, "energy_above_hull_meV_per_atom": 2, "cohesive_energy_eV_per_atom": 1.96, "band_gap_eV": 0.0, "states_at_fermi_level_per_eV_per_atom": 0.36, "unenhanced_sommerfeld_coefficient_mJ_per_K2_per_mol_of_atoms": 0.85, "density_g_per_cm3": 2.6, "volume_Å3_per_atom": 23.15, "magnetic_order": "none", "dimensions_of_bonding": 3, "is_polar": false, "nearest_neighbours_Å": {"Mg–Zn": 2.87, "Mg–Mg": 2.89, "La–Mg": 3.59}, "neighbours": {"La": "18 Mg at 3.59 to 3.90 Å and 2 Zn at 3.90 Å", "Mg1": "2 Zn at 2.89 Å, 8 Mg (4 at 2.95 and 4 at 3.07 Å) and 2 La at 3.86 Å [icosahedron]", "Mg2": "10 Mg at 2.89 to 3.17 Å and 2 La at 3.90 Å [icosahedron]", "Mg3": "1 Zn at 2.87 Å, 9 Mg at 2.95 to 3.36 Å and 2 La at 3.61 and 3.65 Å [distorted icosahedron]", "Mg4": "12 Mg at 3.03 to 3.64 Å, 1 Zn at 3.08 Å and 1 La at 3.59 Å", "Zn": "10 Mg (4 at 2.87, 2 at 2.89 and 4 at 3.08 Å) and 2 La at 3.90 Å [icosahedron]"}, "lowest_mixture_of_other_formulas": [{"formula": "LaMg12", "space_group": "I4/mmm", "share_of_atoms": 0.75, "formation_energy_eV_per_atom": -0.069, "structure_is_from": "the Materials Project"}, {"formula": "LaMg8Zn4", "space_group": "I4/mmm", "share_of_atoms": 0.25, "formation_energy_eV_per_atom": -0.171, "structure_is_from": "Alexandria"}], "energy_above_that_mixture_meV_per_atom": 2}, "structure": {"cell": {"a": 5.775, "b": 14.478, "c": 7.718, "beta": 111.1}, "sites": [["La", "2a", 0, 0, 0], ["Mg", "2c", 0, 0, 0.5], ["Mg", "4e", 0.25, 0.25, 0], ["Mg", "8j", 0.1014, 0.3951, 0.2197], ["Mg", "8j", 0.18, 0.1735, 0.357], ["Zn", "2d", 0, 0.5, 0.5]], "relaxed_in": "r²SCAN", "before_relaxation": {"source": "a calculated one from the Alexandria database", "space_group": "C2/m", "cell": {"a": 5.901, "b": 14.388, "c": 7.708, "beta": 111.54}, "sites": [["La", "2a", 0, 0, 0], ["Mg", "2c", 0, 0, 0.5], ["Mg", "4e", 0.25, 0.25, 0], ["Mg", "8j", 0.1018, 0.3948, 0.2202], ["Mg", "8j", 0.1804, 0.1731, 0.3559], ["Zn", "2d", 0, 0.5, 0.5]]}}, "notes_on_the_results": {"notes": ["The relaxed crystal is itself among the listed phases, one from Alexandria.", "No moments survive from a start with parallel spins."]}, "run_times": {"relaxation_and_ground_state": ["The learned potential PET-MAD, first guess at the structure, which DFT may not use (13 atoms): 16 s on 4 vCPUs (Intel Xeon).", "r²SCAN single point, 2 runs (13 atoms): 13 s (120 k-points, light settings) and 19 s (36 k-points, spin-polarised) on 4 vCPUs (AMD EPYC).", "r²SCAN single point, 2 runs (13 atoms): 9 s (120 k-points, spin-polarised, light settings) and 18 s (375 k-points) on 16 vCPUs (AMD EPYC).", "r²SCAN relaxation, 2 runs (13 atoms): 14 s (160 k-points, 4 steps) and 21 s (375 k-points, 3 steps) on 16 vCPUs (AMD EPYC).", "r²SCAN single point with band energies (13 atoms, 192 k-points, bands at 243 k-points): 17 s on 16 vCPUs (AMD EPYC).", "Together these used 24 vCPU-minutes."]}}